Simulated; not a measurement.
{"formula": "Rb3K3Se4S2", "space_group": "P-62m", "property": "refractive index and optical absorption", "method": {"name": "r²SCAN+rVV10 by independent particles, moved to HSE06's gap, without excitons, local fields, phonons or spin–orbit coupling", "program": "dft", "known_error": "In our tests on 54 crystals with direct gaps over 1.2 eV, it missed the refractive index measured below the gap by 3% on average, while Abbe numbers were about a quarter too high, and absorption near the edge was often only half the measured."}, "notes": ["Local fields, which are strong in a molecule or a molecular ion, would lower the index most along its bonds, and can halve the birefringence.", "The onsets share the error of HSE06's gap. In our tests on 150 semiconductors to which it gave 1 to 4 eV, HSE06 missed the measured gap by 0.3 eV on average, and was up to about 1 eV too narrow in ionic ones.", "The remaining notes are on the crystal's structure and ground state.", "The gap in r²SCAN+rVV10 is typically 20 to 30% too narrow, by our tests."], "caution": "Some of these results are doubtful; see the notes after them.", "structure": {"cell": {"a": 8.868, "c": 6.12}, "sites": [["Rb", "3f", 0.3493, 0, 0], ["K", "3g", 0.699, 0, 0.5], ["Se", "4h", "1/3", "2/3", 0.3037], ["S", "2e", 0, 0, 0.1748]], "relaxed_in": "r²SCAN+rVV10", "starting_structure": "a calculated one from the Open Quantum Materials Database"}, "values": {"refractive_index_at_long_wavelengths": 1.86, "electronic_permittivity": 3.44, "refractive_index_at_589_nm": 1.93, "refractive_index_at_589_nm_by_polarisation": {"across c": 1.81, "along c": 2.16}, "birefringence_at_long_wavelengths": 0.307, "birefringence_at_589_nm": 0.351, "abbe_number": null, "onset_of_direct_absorption_at_1_per_μm_eV": 4.08, "onset_above_band_gap_eV": 2.21, "onset_of_direct_absorption_at_10_per_μm_eV": 4.66, "direct_absorption_at_589_nm_per_μm": 0, "efficiency_of_an_ideal_solar_cell_0.5_μm_thick_by_direct_absorption_percent": 6.5}, "ground_state": {"method": "r²SCAN+rVV10", "program": "dft", "energy_above_hull_meV_per_atom": 13, "magnetic_order": "none"}, "notes_on_the_results": {"notes": ["Every transition is moved up by 0.70 eV, which makes the least direct gap 2.20 eV, as in HSE06. The band gap in HSE06 is 1.87 eV, and without phonons nothing is absorbed between the two.", "The transition across r²SCAN+rVV10's least direct gap, at A, is weak: its Kane energy 2|p|²/m is 0.11 eV, as a mean over polarisations (0.17 across c and 0.00 along c). That is summed over the 2 transitions within about 0.03 eV of the lowest. The first transition at that point whose mean Kane energy is 1 eV or more lies 2.46 eV higher.", "Direct absorption that is under 1 per μm, but can still matter in a thick piece, begins at the least direct gap of 2.20 eV.", "Some polarisation reaches 1 per μm at 2.28 eV, and each has done so by 3.82 eV. But they don't all reach it at once until 4.29 eV. By axis, it is first reached at 2.28 eV across c and 3.81 eV along c.", "Up to 9 eV, the mean ε₂, smoothed by 0.1 eV, has peaks of 4.8 at 5.1 eV and 5.6 at 7.4 eV.", "The mean index rises by 0.0429 from 656 to 486 nm, for an Abbe number of 21.8, which doesn't count, since the crystal absorbs at or near those wavelengths.", "Sunlight (AM1.5G) offers 17.8 mA/cm² above the band gap of 1.87 eV, of which a film 500 nm thick on a mirror, with no reflection at its front, absorbs 4.6 by direct transitions. With only the radiative loss of a perfect absorber with that gap, a film's efficiency would be 6.5%. With so indirect a gap a real film also absorbs with a phonon's help, as silicon does, and could be far more efficient.", "Spin–orbit coupling, which is left out, narrows the least direct gap by 0.11 eV, and may move the onsets by as much. The absorption at 589 nm could then be much stronger."]}, "run_times": {"this_property": ["HSE06 single point with band energies (12 atoms, 45 k-points, bands at 4 k-points): 37 s on 16 vCPUs (Intel Xeon).", "r²SCAN+rVV10 single point with independent-particle optics (12 atoms, 80 k-points, 137 bands, k·p interpolation between the k-points): 61 s on 4 vCPUs (AMD EPYC).", "r²SCAN+rVV10 single point with independent-particle optics (12 atoms, 80 k-points, 1 k-point for the optics, 25 empty bands): 41 s on 4 vCPUs (Intel Xeon).", "Together these used 17 vCPU-minutes."]}}